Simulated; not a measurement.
{"formula": "La2O3", "space_group": "Ia-3", "property": "relaxed structure and ground state", "method": {"name": "rVV10", "program": "VASP 6.6.1", "in_general": "The crystal is relaxed with density functional theory in VASP, a plane-wave PAW code, using rVV10, a nonlocal van der Waals functional, with spin. DFT starts from a learned potential's guess (PET-MAD or PET-OMat) where that lies near the starting structure, and from the starting structure too where the guess goes far. A few collinear magnetic orders are tried wherever a moment survives, and the relaxation keeps the starting symmetry unless such an order lowers it. All this is at 0 K, for perfectly ordered crystals, without zero-point energy, spin–orbit coupling or a Hubbard U. VASP gives the energies, forces and stresses, and our own optimiser moves the atoms and the cell, with the stress corrected for the finite cutoff."}, "values": {"volume_Å3_per_atom": 18.8, "density_g_per_cm3": 5.76, "formation_energy_eV_per_atom": -3.621, "band_gap_eV": 3.16, "least_direct_gap_eV": 3.32, "magnetic_order": "none"}, "structure": {"cell": {"a": 11.457}, "sites": [["La", "8a", 0, 0, 0], ["La", "24d", 0.2783, 0, 0.25], ["O", "48e", 0.1015, 0.1397, 0.6285]], "relaxed_in": "rVV10", "starting_structure": "a calculated one from the Materials Project", "before_relaxation": {"space_group": "Ia-3", "cell": {"a": 11.36}, "sites": [["La", "8a", 0, 0, 0], ["La", "24d", 0.2785, 0, 0.25], ["O", "48e", 0.1021, 0.1395, 0.6283]]}}, "measured": ["Measured at an unlisted temperature: a = 11.420 Å (Bommer, Zeitschrift für anorganische und allgemeine Chemie 241, 273, 1939; COD 1537842). Cells that old were often given in kX units, and so may be 0.2% too short. The relaxed volume is 1.0% larger. Only the cell is compared, since that entry's coordinates are uncertain."], "notes_on_the_results": {"notes": ["Relaxed La₂O₃: space group Ia-3, 40 atoms in the primitive cell, 18.80 Å³ per atom, 5.76 g/cm³", "Neighbours: La1 has 6 O at 2.47 Å [LaO₆ octahedron, angles 78 to 102°]. La2 has 6 O (2 at 2.43, 2 at 2.44 and 2 at 2.53 Å). O has 4 La at 2.43 to 2.53 Å. The shortest La–La distance is 3.83 Å.", "Formation energy: −3.621 eV per atom, from double hcp La (space group P6_3/mmc) and O₂ molecules.", "Magnetism: no moments survive from a start with parallel spins.", "Band gap (rVV10): 3.16 eV, indirect, from H to Γ. The least direct gap is 3.32 eV, at Γ."]}, "run_times": {"this_calculation": ["The learned potential PET-MAD, first guess at the structure, which DFT may not use (40 atoms): 15 s on 4 vCPUs (AMD EPYC).", "VASP, rVV10 single point, 2 runs (40 atoms): 4.0 min (3×3×3 k-mesh) and 7.4 min (2×2×2 k-mesh, spin-polarised, light settings) on 32 vCPUs (Intel Xeon).", "The learned potential PET-OMat, finite-difference Hessian to precondition DFT's relaxation (40 atoms): 14 s on 4 vCPUs (AMD EPYC).", "VASP, rVV10 relaxation (40 atoms, 2×2×2 k-mesh, 3 steps): 8.4 min on 32 vCPUs (Intel Xeon).", "VASP, rVV10 single point with band energies (40 atoms, 3×3×3 k-mesh, bands at 59 k-points): 39 min on 32 vCPUs (Intel Xeon).", "Together these used 31 vCPU-hours."]}}